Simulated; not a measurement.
{"title": "HF adding across the Si–N back bond (to *NH) of (*N)₂(*NH)SiF, with a neighbouring group of the surface as the proton's relay, on β-Si₃N₄(0001) with 6.0 OH and 6.0 NH per nm²", "sort": "addition across a back bond", "process": "chemical etching, by neutral molecules or atoms in a vacuum, with no ions, light or solvent", "equation": "(*N)₂(*NH)SiF + HF(g) → (*N)₂SiF₂···*NH₂", "notation": "A star marks an atom that is bound to the rest of the solid, a dot a dangling bond, and (g) one molecule or atom in the gas.", "surface": "β-Si₃N₄(0001) with 6.0 OH and 6.0 NH per nm². On the reacting Si atom, F took the place of OH.", "molecules": ["HF, hydrogen fluoride"], "series": [{"series": "A molecule breaks one of a surface atom's bonds (the etchant: HF; the surface: β-Si₃N₄(0001) with 6.0 OH and 6.0 NH per nm²; the site: 1; the bond: to *NH (a back bond); the atom's end groups: F; the atom's bonds to the solid: 3)", "what_changes": "the proton's relay", "here": "a group of the surface"}, {"series": "A molecule breaks one of a surface atom's bonds (the etchant: HF; the proton's relay: a group of the surface; the surface: β-Si₃N₄(0001) with 6.0 OH and 6.0 NH per nm²; the site: 1; the atom's end groups: F; the atom's bonds to the solid: 3; the kind of bond: one to the solid)", "what_changes": "the bond", "here": "to *NH (a back bond)"}, {"series": "A molecule breaks one of a surface atom's bonds (the etchant: HF; the proton's relay: a group of the surface; the surface: β-Si₃N₄(0001) with 6.0 OH and 6.0 NH per nm²; the site: 1; the bond: to *NH (a back bond); the atom's bonds to the solid: 3)", "what_changes": "the atom's end groups", "here": "F"}, {"series": "A molecule breaks one of a surface atom's bonds (the etchant: HF; the proton's relay: a group of the surface; the atom's end groups: F; the atom's bonds to the solid: 3; the kind of bond: one to the solid)", "what_changes": "the surface and its site, and where an atom has unlike bonds the one that breaks", "here": "β-Si₃N₄(0001) with 6.0 OH and 6.0 NH per nm²; site 1; (*N)₂(*NH)SiF; bond to *NH (a back bond)"}, {"series": "A molecule breaks one of a surface atom's bonds (the etchant: HF; the proton's relay: a group of the surface; the surface: β-Si₃N₄(0001) with 6.0 OH and 6.0 NH per nm²; the site: 1; the atom's end groups at first: F; the kind of bond: one to the solid; the earlier steps' gas: HF)", "what_changes": "the number of earlier steps on that atom, and where an atom has unlike bonds the one that breaks", "here": "0, (*N)₂(*NH)SiF, bond to *NH (a back bond)"}], "method": {"slab": "The slab was cut from the bulk crystal, with five atomic planes. Its lowest layers are held at the bulk's places, and their cut bonds are capped with H. Its top was annealed with the learned potential PET-MAD-S 1.6, and r²SCAN+rVV10 then chose among several forms. For this record DFT relaxed all but the 60 held atoms of the slab's 149 (Si₄₅N₆₀H₃₅O₈F), in a periodic cell of 13.16 by 13.16 Å at 120° (1.50 nm²) that is 22.5 Å high. The cell's sides and the held atoms' places were set beforehand, with our DFT code, another plane-wave PAW code.", "dft": "Plane-wave PAW DFT in VASP 6.6.1, with a cutoff of 500 eV, the Γ point alone, Gaussian smearing of 0.01 eV and a dipole correction. Each gas is one molecule in a box, at the same cutoff. The PAW datasets are VASP's F_GW_new, H_GW, N_GW_new, O_GW_new and Si, whose projectors are applied in real space on slabs. Structures were converged on r²SCAN+rVV10's own forces, to 0.03 eV/Å unless a doubt says otherwise, by our optimiser, in which a learned potential only chooses the next point. Each energy is then a single point from a fresh start, with its total moment held at a whole number. Where a closed shell on a slab had orbitals that polarise easily, or a narrow gap, a start with opposed moments was tried too, and a triplet if that won, if the gap was narrow or, in r²SCAN+rVV10, if one atom had filled and empty levels close together. A molecule with a small gap was tried at other total moments. Other methods began from r²SCAN+rVV10's moments, and on a slab kept an open shell's total. The lowest state is given, and that search can miss a lower one. The values in HSE06-D3(BJ), rev-vdW-DF2 and RPBE are such single points on r²SCAN+rVV10's structures, and not those methods' own minima or saddles. RPBE has no dispersion term, so can put a state that dispersion binds, as it does a large adsorbed molecule, far too high. Short launches in RPBE start each run, seed its spins, and print the charges of r²SCAN+rVV10's orbitals, which they then hold still. Their energies and forces, of which VASP can warn, aren't used. HSE06's exact exchange is on VASP's coarser grid (PRECFOCK = Fast), which by an estimate puts about 1% of such cases off by 0.02 to 0.05 eV, or over 10% of a small value.", "search": "Paths were searched with the potential PET-MAD (PET-MAD-S 1.6, learned from r²SCAN without spin), with D3(BJ) added. From 3 choices of reacting atoms it relaxed 152 poses with the bonds half made, tried to climb from 18 of them to saddles, and drove the bonds from 16 other starts, and found 9 paths, repeats included. 2 of the lowest paths were then tried in DFT. The record gives one that runs downhill from the gas if there is one, and otherwise the lowest, preferring those without side reactions. Each saddle has a negative curvature in DFT, and was followed down on both sides. A lower path, or another reaction altogether, may exist. Any barrier between the gas and the path's start wasn't searched for in DFT. Beside those counts, a second search from 30 new starts, with another learned potential, offered DFT one further path. The path that is given came from it. The lowest product was also sought by a second search, from new starts. Paths were only sought at the bonds that have a relay nearby, but products at any of the site's like bonds. DFT also relaxed an adsorbed form that an earlier search had met on this surface, for this step or another. That gave the adsorbed complex.", "clusters": "A value “on a cluster” is the slab's in HSE06-D3(BJ), plus the named method's less HSE06-D3(BJ)'s on H11F2N3OSi3, which is cut from each structure around the reacting atoms, with H on its 8 cut bonds. A gas is its own cluster. Those runs are PySCF's, all-electron and scalar-relativistic (X2C), with density fitting and no counterpoise correction. The functionals are in x2c-TZVPPall with added diffuse functions, and the VV10 and rVV10 terms are evaluated on densities that were converged without them. CCSD(T) is on restricted Hartree–Fock orbitals in x2c-TZVPPall, with a frozen core, and without the empty natural orbitals that MP2 and HSE06 hardly fill. MP2 adds those orbitals and the step to x2c-QZVPPall with diffuse functions, without extrapolating. Whatever the cluster leaves out, such as most of a molecule's binding by dispersion, stays the hybrid's. As a test of the cut, the change from r²SCAN+rVV10 to HSE06-D3(BJ) in the barrier differs by 0.07 eV between cluster and slab, or 6% of that value. In six steps of deposition, ωB97M-V's values on a cluster lay a mean 0.07 eV (6%) from its values on the whole slab in our DFT code, mostly binding more, and 0.19 eV (25%) for one adsorption.", "zero_point_terms": "They are harmonic, from the vibrations of 12 atoms at and around the reacting bonds, with all the others held. DFT's are from central differences of 0.03 Å, which soften the turning of an X–H, so that a free H₂'s or HF's reads up to about 200i cm⁻¹. "}, "known_errors": ["Where 17 saddles from the same search were set against experiments, mostly for small molecules on silicon and metals, r²SCAN+rVV10's energy from the gas was off by 0.38 eV on average (70% of their mean size), and too low in 16. Against seven measured activation energies of eliminations from silanes, halodisilanes and germanes in the gas, r²SCAN+rVV10 with zero-point terms was off by 0.18 eV on average (8%), and missed our mark on the changes between like reactions (0.28 eV off, or about 100% of their mean size). On those molecules ωB97M-V (7%) and CCSD(T) (5%) met our marks. The highest step of one atom's removal didn't predict the measured activation energies of eight whole etches of Si and SiO₂, and missed our mark. Three of those, all by halogens or their atoms, had a stage for which no path to a stable product was found, and the other five were off by 0.8 eV on average (about 80%). These checks, and any counts of repeated searches, are from calculations in our DFT code, another code. The quickest 26 of 28 steps that were searched afresh in both codes had the same sort of outcome, though in one a search found only a part of the path. Their r²SCAN+rVV10 barriers and other energies differed by a mean 0.018 eV (under 2%), and by at most 0.05 eV but for two reaction energies (0.13 and 0.28 eV), whose searches probably found different products. The other 2 weren't compared.", "In a random 44 steps with a whole barrier, a harder search from another seed moved that by a mean 0.04 eV (3%), and lowered no highest saddle by over 0.05 eV, but in two it found only a barrier 0.3 or 0.5 eV (5 or 48%) higher. Of eight with a partial or stray path, it lowered one by 1.05 eV (75% of those barriers' mean). Of 11 with no barrier, it gave a saddle in one. ", "Energies are electronic ones, extrapolated to no smearing, with no zero-point, thermal or entropy terms and no spin–orbit coupling. They hold for this slab and coverage, and the slab's size wasn't varied for this case."], "reacting_bonds": {"mechanism_searched": "The reacting Si atom gains F, and its N gains H. The proton goes by way of a neighbouring group of the surface, which takes it and gives up one of its own. The learned potential found no product in which those two stay apart, so they may keep a dative bond (···).", "site_and_mechanism": "by a relay", "bonds_to_form": ["Si85–F150", "O143–H151", "N99–H146"], "bonds_to_break": ["F150–H151", "O143–H146"], "bonds_free_to_break_or_stay": ["Si85–N99"]}, "outcome": "Two saddles were found on the path.", "values": [{"quantity": "barrier", "definition": "The energy of saddle 2 less that of the adsorbed complex. It's the path's largest rise from a minimum to a later saddle. The path itself starts 0.13 eV above the latter, and no barrier between those two was calculated.", "eV": {"r²SCAN+rVV10": 1.26, "CCSD(T) on a cluster": 1.49, "HSE06-D3(BJ)": 1.37, "rev-vdW-DF2": 1.24, "RPBE": 1.42, "ωB97M-V on a cluster": 1.37}, "agreement": "The slab's 3 methods with dispersion span 0.13 eV, or 10% of r²SCAN+rVV10's value.", "zero_point_term_to_add_eV": {"r²SCAN+rVV10": -0.02}}, {"quantity": "saddle's energy from the gas", "definition": "The energy of saddle 2 less that of the reactants apart. It's negative where the saddle lies below the gas's level.", "eV": {"r²SCAN+rVV10": 0.64, "CCSD(T) on a cluster": 0.94, "HSE06-D3(BJ)": 0.8, "rev-vdW-DF2": 0.66, "RPBE": 1.12, "ωB97M-V on a cluster": 0.81}, "agreement": "The slab's 3 methods with dispersion agree on the sign, and span 0.16 eV, or 25% of r²SCAN+rVV10's value. RPBE, without dispersion, has the same sign as r²SCAN+rVV10.", "zero_point_term_to_add_eV": {"r²SCAN+rVV10": 0.06}}, {"quantity": "reverse barrier", "definition": "The energy of saddle 2 less that of the path's end. It's the largest such rise on the way back from the path's end.", "eV": {"r²SCAN+rVV10": 0.45, "CCSD(T) on a cluster": 0.55, "HSE06-D3(BJ)": 0.46, "rev-vdW-DF2": 0.36, "RPBE": 0.31, "ωB97M-V on a cluster": 0.51}, "agreement": "The slab's 3 methods with dispersion span 0.10 eV, or 22% of r²SCAN+rVV10's value.", "zero_point_term_to_add_eV": {"r²SCAN+rVV10": -0.09}}, {"quantity": "adsorption energy", "definition": "The energy of the adsorbed complex less that of the reactants apart. It's negative where the gas binds, before it reacts. Only places near the reacting sites were searched.", "eV": {"r²SCAN+rVV10": -0.63, "CCSD(T) on a cluster": -0.56, "HSE06-D3(BJ)": -0.56, "rev-vdW-DF2": -0.58, "RPBE": -0.3, "ωB97M-V on a cluster": -0.56}, "agreement": "The slab's 3 methods with dispersion agree on the sign, and span 0.07 eV, or 11% of r²SCAN+rVV10's value. RPBE, without dispersion, has the same sign as r²SCAN+rVV10.", "zero_point_term_to_add_eV": {"r²SCAN+rVV10": 0.08}}, {"quantity": "reaction energy", "definition": "The energy of the path's end less that of the reactants apart. It's negative where the step releases energy. The product is the minimum in which this path ends, and may not be the lowest.", "eV": {"r²SCAN+rVV10": 0.19, "CCSD(T) on a cluster": 0.39, "HSE06-D3(BJ)": 0.34, "rev-vdW-DF2": 0.3, "RPBE": 0.81, "ωB97M-V on a cluster": 0.3}, "agreement": "The slab's 3 methods with dispersion agree on the sign, and span 0.15 eV, or 79% of r²SCAN+rVV10's value. RPBE, without dispersion, has the same sign as r²SCAN+rVV10.", "zero_point_term_to_add_eV": {"r²SCAN+rVV10": 0.15}}], "rate_constants": {"about": "log₁₀ of rates in s⁻¹ over one saddle at one site, by harmonic transition-state theory. Each takes its method's energies, and r²SCAN+rVV10's quantum vibrations of the atoms that the zero-point terms cover, with those under 50 cm⁻¹ raised to that. The spread is that of the methods with dispersion. It isn't the whole error, since tunnelling, other paths, anharmonic motion and the other atoms' entropy are left out. None is given where a barrier is too low for the theory, or from a molecule that the method binds by under 3kT. They haven't been checked against measurements, and aren't rates of growth or etching.", "tables": [{"of": "From the gas over saddle 2. It's for a free site and an ideal gas at 1 Torr, and holds while adsorbed molecules mostly desorb again. None is given where they would mostly fill the site.", "rates": [{"celsius": 25, "log10_per_second": {"r²SCAN+rVV10": -9.1, "CCSD(T) on a cluster": -14.1, "HSE06-D3(BJ)": -11.9, "rev-vdW-DF2": -9.5, "RPBE": -17.2, "ωB97M-V on a cluster": -11.9}, "spread_in_decades": 5.0}, {"celsius": 250, "log10_per_second": {"r²SCAN+rVV10": -4.4, "CCSD(T) on a cluster": -7.2, "HSE06-D3(BJ)": -6.0, "rev-vdW-DF2": -4.6, "RPBE": -9.0, "ωB97M-V on a cluster": -6.0}, "spread_in_decades": 2.8}, {"celsius": 600, "log10_per_second": {"r²SCAN+rVV10": -1.8, "CCSD(T) on a cluster": -3.6, "HSE06-D3(BJ)": -2.8, "rev-vdW-DF2": -2.0, "RPBE": -4.6, "ωB97M-V on a cluster": -2.8}, "spread_in_decades": 1.8}]}, {"of": "From the adsorbed complex over saddle 2. The molecule can desorb instead, so this doesn't rank gases by how readily they react.", "rates": [{"celsius": 25, "log10_per_second": {"r²SCAN+rVV10": -8.9, "CCSD(T) on a cluster": -12.8, "HSE06-D3(BJ)": -10.6, "rev-vdW-DF2": -8.5, "RPBE": -11.6, "ωB97M-V on a cluster": -10.7}, "spread_in_decades": 4.3}, {"celsius": 250, "log10_per_second": {"r²SCAN+rVV10": 0.0, "CCSD(T) on a cluster": -2.2, "HSE06-D3(BJ)": -1.0, "rev-vdW-DF2": 0.2, "RPBE": -1.5, "ωB97M-V on a cluster": -1.0}, "spread_in_decades": 2.4}, {"celsius": 600, "log10_per_second": {"r²SCAN+rVV10": 4.7, "CCSD(T) on a cluster": 3.4, "HSE06-D3(BJ)": 4.1, "rev-vdW-DF2": 4.8, "RPBE": null, "ωB97M-V on a cluster": 4.1}, "spread_in_decades": 1.4}]}, {"of": "Backwards from the path's end over saddle 2.", "rates": [{"celsius": 25, "log10_per_second": {"r²SCAN+rVV10": 6.6, "CCSD(T) on a cluster": 4.9, "HSE06-D3(BJ)": 6.4, "rev-vdW-DF2": 8.0, "RPBE": 8.9, "ωB97M-V on a cluster": 5.6}, "spread_in_decades": 3.1}, {"celsius": 250, "log10_per_second": {"r²SCAN+rVV10": 9.3, "CCSD(T) on a cluster": 8.3, "HSE06-D3(BJ)": 9.2, "rev-vdW-DF2": 10.1, "RPBE": 10.6, "ωB97M-V on a cluster": 8.7}, "spread_in_decades": 1.8}, {"celsius": 600, "log10_per_second": {"r²SCAN+rVV10": 10.6, "CCSD(T) on a cluster": 10.1, "HSE06-D3(BJ)": 10.6, "rev-vdW-DF2": 11.1, "RPBE": 11.4, "ωB97M-V on a cluster": 10.3}, "spread_in_decades": 1.0}]}]}, "notes": ["A separate search over sites and conformers found no product of this equation alone that lies more than 0.05 eV below this path's."], "states": {"about": "All of these are r²SCAN+rVV10's, unless a key names another method. An atom's number is its place in the cell, and a bonded neighbour is any atom within about 1.3 times the sum of the covalent radii, which at a saddle can be a mere contact. Energies count from the surface before the step, with any arriving gas far away. An imaginary wavenumber is from DFT's curvature along a direction that the optimiser's model gave, so its size is roughly a lower limit. Stiff vibrations are the harmonic ones above 1300 cm⁻¹, of the atoms around the reacting bonds alone. A slab's gap and edges are those of the whole thin slab at its k-points, surface states and underside included, so they aren't the material's own. Where a molecule has no bound empty level, its LUMO is a state of its box. The dipole is the whole cell's, and is positive where its positive end is on top. Bader's charges are from VASP's smooth valence density, in basins that critic2 found, and in tests lay up to 0.23 e from those of our DFT code (about 6% of Si's, and 10% of H's). ", "in_order": [{"state": "the surface before the step", "is": "a minimum", "lengths_Å": {"N99–H146": 3.6, "O143–H146": 0.97, "Si85–N99": 1.71}, "stiff_vibrations_per_cm": [3398, 3585], "bonded_neighbours_Å": {"Si85": "F149 1.60, N99 1.71, N94 1.71, N79 1.72", "N99": "H132 1.02, Si85 1.71, Si72 1.73", "O143": "H146 0.97, Si91 1.63", "H146": "O143 0.97"}, "bader_charges_e": {"Si85": 3.15, "N99": -2.0, "O143": -1.49, "H146": 0.67}, "gap_eV": {"r²SCAN+rVV10": 4.62, "HSE06-D3(BJ)": 5.01}, "band_edges_from_the_vacuum_eV": {"r²SCAN+rVV10": {"highest_filled": -6.57, "lowest_empty": -1.95}, "HSE06-D3(BJ)": {"highest_filled": -7.21, "lowest_empty": -2.2}}, "dipole_e_Å": -1.18, "angles_deg": {"Si85–N99–Si72": 125}}, {"state": "the arriving gas", "is": "a molecule of HF", "lengths_Å": {"F150–H151": 0.92}, "stiff_vibrations_per_cm": [4055], "bonded_neighbours_Å": {"F150": "H151 0.92", "H151": "F150 0.92"}, "bader_charges_e": {"F150": -0.77, "H151": 0.77}, "homo_lumo_gap_eV": {"r²SCAN+rVV10": 9.72, "HSE06-D3(BJ)": 10.73}}, {"state": "the adsorbed complex", "is": "a minimum off the path, the lowest that was found with the gas whole, which may lie at another site", "energy_eV": -0.63, "lengths_Å": {"F150–H151": 0.97, "H151–O137": 1.56, "F150–H147": 1.71}, "stiff_vibrations_per_cm": [3079, 3406, 3585], "bonded_neighbours_Å": {"O137": "H140 1.00, Si88 1.66", "H147": "O144 0.98", "F150": "H151 0.97", "H151": "F150 0.97"}, "bader_charges_e": {"O137": -1.49, "H147": 0.71, "F150": -0.82, "H151": 0.78, "sum over the atoms from the gas": -0.04}, "gap_eV": {"r²SCAN+rVV10": 4.63, "HSE06-D3(BJ)": 5.01}, "dipole_e_Å": -1.26}, {"state": "the path's start", "is": "a minimum", "energy_eV": -0.49, "lengths_Å": {"Si85–F150": 3.71, "O143–H151": 1.57, "N99–H146": 3.7, "F150–H151": 0.96, "O143–H146": 0.99, "Si85–N99": 1.68}}, {"state": "saddle 1", "is": "a saddle", "energy_eV": 0.45, "lengths_Å": {"Si85–F150": 3.67, "O143–H151": 1.56, "N99–H146": 1.21, "F150–H151": 0.97, "O143–H146": 1.36, "Si85–N99": 1.77}, "angles_deg": {"H151–F150–Si85": 68, "N99–Si85–F150": 54, "F150–H151–O143": 160, "H146–O143–H151": 79, "O143–H146–N99": 166, "Si85–N99–H146": 102}, "imaginary_wavenumber_per_cm": 669, "stiff_vibrations_per_cm": [1435, 1654, 3119, 3178], "bonded_neighbours_Å": {"Si85": "F149 1.59, N94 1.69, N79 1.71, N99 1.77", "N99": "H132 1.04, H146 1.21, Si85 1.77, Si72 1.79", "O143": "Si91 1.60", "H146": "N99 1.21", "F150": "H151 0.97", "H151": "F150 0.97"}, "bader_charges_e": {"Si85": 3.14, "N99": -1.93, "O143": -1.49, "H146": 0.54, "F150": -0.81, "H151": 0.76, "sum over the atoms from the gas": -0.05}, "gap_eV": {"r²SCAN+rVV10": 4.61, "HSE06-D3(BJ)": 5.01}, "dipole_e_Å": -1.26}, {"state": "intermediate 1", "is": "a minimum", "energy_eV": 0.4, "lengths_Å": {"Si85–F150": 3.43, "O143–H151": 1.47, "N99–H146": 1.07, "F150–H151": 0.99, "O143–H146": 1.75, "Si85–N99": 1.79}}, {"state": "saddle 2", "is": "a saddle", "energy_eV": 0.64, "lengths_Å": {"Si85–F150": 2.33, "O143–H151": 1.11, "N99–H146": 1.04, "F150–H151": 1.27, "O143–H146": 1.98, "Si85–N99": 1.81}, "angles_deg": {"H151–F150–Si85": 98, "N99–Si85–F150": 71, "F150–H151–O143": 162, "H146–O143–H151": 65, "O143–H146–N99": 150, "Si85–N99–H146": 104}, "imaginary_wavenumber_per_cm": 235, "stiff_vibrations_per_cm": [1305, 1326, 1542, 1704, 3149, 3176], "bonded_neighbours_Å": {"Si85": "F149 1.59, N94 1.69, N79 1.76, N99 1.81", "N99": "H146 1.04, H132 1.04, Si72 1.81, Si85 1.81", "O143": "H151 1.11, Si91 1.61", "H146": "N99 1.04", "F150": "H151 1.27", "H151": "O143 1.11, F150 1.27"}, "bader_charges_e": {"Si85": 3.15, "N99": -1.83, "O143": -1.51, "H146": 0.52, "F150": -0.8, "H151": 0.69, "sum over the atoms from the gas": -0.12}, "gap_eV": {"r²SCAN+rVV10": 4.63, "HSE06-D3(BJ)": 5.0}, "dipole_e_Å": -1.22}, {"state": "the path's end", "is": "a minimum", "energy_eV": 0.19, "lengths_Å": {"Si85–F150": 1.7, "O143–H151": 0.97, "N99–H146": 1.03, "F150–H151": 2.23, "O143–H146": 2.02, "Si85–N99": 1.89}, "stiff_vibrations_per_cm": [1590, 3224, 3287, 3726], "bonded_neighbours_Å": {"Si85": "F149 1.65, F150 1.70, N94 1.73, N79 1.84, N99 1.89", "N99": "H146 1.03, H132 1.03, Si72 1.77, Si85 1.89", "O143": "H151 0.97, Si91 1.65", "H146": "N99 1.03", "F150": "Si85 1.70", "H151": "O143 0.97"}, "bader_charges_e": {"Si85": 3.18, "N99": -1.79, "O143": -1.47, "H146": 0.49, "F150": -0.86, "H151": 0.67, "sum over the atoms from the gas": -0.18}, "gap_eV": {"r²SCAN+rVV10": 4.59, "HSE06-D3(BJ)": 5.02}, "dipole_e_Å": -0.87}]}, "structures": {"about": "Positions in Å of the reacting groups and the atoms that hold them, with the vacuum along +z. The minima and saddles are r²SCAN+rVV10's. The slab is periodic in its plane, so two bonded atoms may be printed a cell apart.", "the path's start": "Si72 -1.16 2.39 11.57; N79 2.00 1.41 11.53; Si85 1.53 2.23 12.98; Si91 1.15 5.16 13.01; N94 2.19 3.81 13.16; N99 -0.14 2.36 12.94; H132 -0.62 2.48 13.83; O143 0.17 5.27 14.32; H146 -0.60 5.85 14.11; F149 2.06 1.40 14.24; F150 -0.82 3.35 15.62; H151 -0.39 4.11 15.22", "saddle 1": "Si72 -1.18 2.43 11.55; N79 1.97 1.38 11.53; Si85 1.59 2.23 12.97; Si91 1.08 5.12 13.03; N94 2.21 3.80 13.08; N99 -0.16 2.46 13.02; H132 -0.62 1.87 13.73; O143 -0.02 4.76 14.13; H146 -0.25 3.55 13.57; F149 2.02 1.38 14.24; F150 -0.35 3.10 15.95; H151 -0.17 3.87 15.40", "saddle 2": "Si72 -1.20 2.40 11.50; N79 1.94 1.40 11.59; Si85 1.61 2.24 13.10; Si91 1.13 5.16 13.03; N94 2.22 3.82 13.06; N99 -0.19 2.37 13.00; H132 -0.60 1.67 13.64; O143 0.13 4.98 14.28; H146 -0.41 3.23 13.53; F149 2.28 1.26 14.16; F150 0.79 2.91 15.17; H151 0.45 4.09 14.87", "the path's end": "Si72 -1.20 2.41 11.48; N79 1.91 1.40 11.63; Si85 1.64 2.17 13.28; Si91 1.19 5.11 13.00; N94 2.25 3.78 13.12; N99 -0.21 2.38 12.95; H132 -0.63 1.67 13.57; O143 0.15 4.98 14.28; H146 -0.44 3.22 13.49; F149 2.77 1.18 13.97; F150 1.04 2.27 14.87; H151 0.52 4.44 14.99"}, "notes_on_the_results": {"doubts": ["The crystal's own narrow channels run straight through the slab, to its held back. Its lowest empty level lies at its back."]}, "run_times": ["search for the lowest product with the learned potential PET-MAD and D3(BJ), 3 runs (151 atoms): 343 to 726 s each on 16 vCPUs (AMD EPYC, Intel Xeon).", "search for the step's paths with the learned potential PET-MAD and D3(BJ) (151 atoms): 4,907 s on 16 vCPUs (AMD EPYC).", "starts for a second search with the learned potential PET-MAD and D3(BJ) (151 atoms): 706 s on 8 vCPUs (AMD EPYC).", "searches for saddles and their ends with a learned potential, and not DFT (151 atoms): 82 s on one shared H100.", "single points on a second search's paths with the learned potential PET-MAD and D3(BJ) (151 atoms): 181 s on 4 vCPUs (AMD EPYC).", "first guesses at the step's saddles with the learned potential PET-MAD and D3(BJ) (151 atoms): 692 s on 16 vCPUs (AMD EPYC).", "relaxations with a learned potential, and not DFT (151 atoms): 24 s on one shared H100.", "checks of the proposed structures with the learned potential PET-MAD and D3(BJ) (151 atoms): 22 s on 8 vCPUs (Intel Xeon).", "single points of a molecule or a capped cluster in HSE06-D3(BJ), ωB97M-V, r²SCAN+rVV10, in a triple-zeta basis, in PySCF, 6 runs (2 to 20 atoms): 10 to 168 s each on 8 vCPUs (AMD EPYC, Intel Xeon).", "CCSD(T) of a molecule or a capped cluster in a triple-zeta basis, with MP2 in a quadruple-zeta one, in PySCF, 5 runs (18 to 20 atoms): 583 to 1,246 s each on 16 vCPUs (AMD EPYC, Intel Xeon).", "CCSD(T) of a molecule or a capped cluster in a triple-zeta basis, with MP2 in a quadruple-zeta one, in PySCF (2 atoms): 10 s on 8 vCPUs (AMD EPYC)."]}